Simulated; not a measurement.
{"formula": "La6BiS4", "space_group": "Cmcm", "property": "magnetic ground state among collinear orders", "method": {"name": "r²SCAN+rVV10", "program": "dft", "known_error": "On metals with no moment on V to Ni or in an f shell in our tests, it told rightly whether a magnet has a net moment or is an antiferromagnet in 4 of 7, gave moments to 7 of 18 that have no magnetic order, and made weak magnets' moments several times too large. Its competing phases and elements may have used any of our builds. Put on one zero, their energies agreed within 0.13 meV per atom in nine of ten, but about one magnetic run in fifty ended in another state."}, "notes": ["The moments are spins alone, and a site's is that within a sphere whose radius is about 0.4 of its atom's shortest bond.", "A label such as La2 counts that element's sites, in the structure's order.", "The values leave out spin–orbit coupling."], "caution": "Some of these results are doubtful; see the notes after them.", "structure": {"cell": {"a": 4.262, "b": 13.676, "c": 21.302}, "sites": [["La", "4a", 0, 0, 0], ["La", "4c", 0, 0.1576, 0.25], ["La", "8f", 0, 0.2693, 0.586], ["La", "8f", 0, 0.4596, 0.1568], ["Bi", "4c", 0, 0.8387, 0.25], ["S", "8f", 0, 0.0947, 0.1218], ["S", "8f", 0, 0.3611, 0.0376]], "relaxed_in": "r²SCAN+rVV10", "starting_structure": "a calculated one from the Alexandria database"}, "values": {"magnetic_order": "antiferromagnetic", "kind_of_order_is_decided_in_this_method": true, "net_moment_μB_per_formula_unit": 0.0, "site_moments_μB": {"La2": [0.1, -0.1], "La4": [0.1, -0.1]}, "list_of_orders": [{"order": "the ground state's order", "energy_meV_per_magnetic_atom": -10.0}, {"order": "parallel spins", "energy_meV_per_magnetic_atom": 0}, {"order": "no moments", "energy_meV_per_magnetic_atom": 22}]}, "ground_state": {"method": "r²SCAN+rVV10", "program": "dft", "energy_above_hull_meV_per_atom": 45}, "notes_on_the_results": {"notes": ["By their coarse meshes of k-points, the list's energies can be several meV off.", "Spins are parallel out to 4.26 Å, and opposed in all of the La2–La4 pairs at 4.58 Å and in none of the La4–La4 pairs at 5.83 Å. Only some starts reach its moments, and DFT often gives such a metal moments that the real one lacks, so this one's may not be real.", "This is the lowest state found from eight collinear starts. The list's distances and energies, per magnetic atom, are from rougher runs with fewer k-points, on the structure relaxed from parallel spins. With the full k-points, and relaxed only where that promised a gain, this state lies 11.3 meV per magnetic atom below parallel spins. Relaxing this order promised next to no gain, so its structure is the one to which the parallel start relaxed. Most of the moment lies outside the spheres of the atoms that count as magnetic, so these energies aren't couplings between those atoms' spins. The atoms that count as magnetic here are half of the La."]}}